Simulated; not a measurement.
{"formula": "GeSi", "space_group": "F-43m", "property": "point defect", "of": {"defect": "Ta on Ge's site"}, "method": {"name": "HSE06 supercell at one k-point, with the atoms relaxed from where r²SCAN left them after a search in PBEsol, and corrected for its size, with r²SCAN's changes of energy in a larger supercell of 256 atoms", "program": "VASP 6.6.1, with our DFT code for the band gap and the permittivities, our DFT code for the step to the valence-band top, and pydefect 0.10.1 for the correction", "known_error": "Twelve levels of V to Ni in five semiconductors, none an oxide or halide, lay 0.2 eV too near the valence band on average and up to 0.75; those tests had no larger supercell, no relaxation in the hybrid and no 4d or 5d guest. This method failed a later check on impurities of many sorts, though it would have passed without the cases in Ge. It missed 11 of 52 measured levels, and we allowed at most a fifth. With each missed one put at a band edge, it was off by 17% of the gap on average, and a guess of mid-gap by 24%. That leaves out 54 more, which it hadn't settled or hadn't been run for. Of the 33 in hosts other than Ge it missed 2, and was off by 9%, against that guess's 24%. Any check of this hybrid's levels against measurement, here or in the notes, used r²SCAN's step from the supercell's highest filled level to the valence-band top. None was repeated with the hybrid's own step, which is used here. That step is calculated in our DFT code, and is taken to be the same in VASP. None of our checks against measurement used the larger supercell that is used here, or its k-point."}, "notes": ["Where Ta has a partly filled d or f shell, its levels are less sure, since its starting structures and spins come from semilocal functionals, and a hybrid too can misplace such a shell.", "Each charge's spin was chosen at a k-point that splits degenerate levels, and in PBEsol unless another came close there, so a higher one may be the true one. Only the nearest neighbours are listed, so longer bonds may be left out.", "Spin–orbit coupling is left out, though it is strong in the 5d shell of Ta, so any level or spin that involves that shell is less sure."], "caution": "Some of these results are doubtful; see the notes after them.", "structure": {"cell": {"a": 5.545}, "sites": [["Ge", "4a", 0, 0, 0], ["Si", "4c", 0.25, 0.25, 0.25]], "relaxed_in": "r²SCAN", "starting_structure": "a calculated one from the Materials Project"}, "values": {"host_band_gap_eV": 1.1, "stable_charges": [1, 0, -1], "further_charges_may_be_stable": true, "transition_levels": [{"charges": "+1/0", "above_valence_band_eV": 0.11, "below_conduction_band_eV": 0.99}, {"charges": "0/-1", "above_valence_band_eV": 0.51, "below_conduction_band_eV": 0.59}]}, "ground_state": {"method": "r²SCAN", "program": "our DFT code", "energy_above_hull_meV_per_atom": 13, "magnetic_order": "none"}, "notes_on_the_results": {"notes": ["Charges from +1 to −3 were calculated, in a supercell of 54 atoms whose images lie 11.8 Å apart. There, at one mean-value k-point, away from Γ, VASP relaxed 20 defect structures with PBEsol, and then, with r²SCAN, the best at each charge that the defect held. A relaxation stops, often at its first step in the second functional, once it is predicted to gain under 4 meV more in the first or 8 meV in the second, and that gain is counted. One that runs out of steps may have up to 50 meV left. The size correction (after Kumagai and Oba) uses a static permittivity of 13.0.", "VASP then relaxed the perfect cell and five of the defect's structures in HSE06, on the same lattice. The perfect cell's atoms hardly moved. The valence-band top is the perfect cell's highest level, moved by HSE06's own step from its k-point to the true top, and the gap of 1.1 eV is HSE06's by our DFT code. The step from the perfect cell's highest filled level to the valence-band top is 0.26 eV, by two HSE06 runs in our DFT code on r²SCAN's structures: the perfect supercell at its one k-point, and the crystal's own cell on a k-mesh. Having only one k-point shifts that level, usually downwards through the exact exchange, and counting the step from it cancels that error.", "With r²SCAN, VASP also relaxed the states that come within 1 eV of being stable in a larger supercell, of 256 atoms whose images lie 19.2 Å apart, and corrected them likewise. That changed their energies by +0.15 eV at +1, +0.04 eV at 0, −0.12 eV at −1 and −0.32 eV at −2. That cell is body-centred cubic, and its one k-point, the zone's corner P, at (¼, ¼, ¼), keeps the whole symmetry of a tetrahedral site. The first cell's k-point doesn't, and so it splits degenerate levels, and can lower a defect's energy and distort it falsely. So a distortion that is described here may be partly or wholly false. HSE06 wasn't run in that cell, and its energies at those charges are given the same changes. A still larger cell might move a level by up to as much again, either way.", "In the larger supercell, at a charge of −2, a filled and an empty orbital of the same spin lie within 0.13 eV, and the atoms may have stopped short of a distortion that would split them further. So the energy at a charge of −2 turns on that, and isn't settled.", "As the Fermi level rises through the gap, the defect's charge goes from +1 to 0, then −1. (+1/0) lies 0.11 eV above the valence-band top and 0.99 eV below the conduction-band bottom. (0/−1) lies 0.51 eV above the valence-band top and 0.59 eV below the conduction-band bottom.", "Counting from the valence-band top, the study from r²SCAN's energies, in the same gap, has (+1/0) at 0.13 eV; (0/−1) at 0.49 eV.", "At a charge of +1, it has 4 Si at 2.46 to 2.72 Å, where Ge had 4 Si at 2.40 Å, and lies 0.8 Å off the site. At a charge of 0, with one unpaired electron and 80% of the atoms' spin on one Ta, it has 4 Si at 2.48 to 2.53 Å, where Ge had 4 Si at 2.40 Å. At a charge of −1, with two unpaired electrons and 79% of the atoms' spin on one Ta, it has 4 Si at 2.45 to 2.48 Å, where Ge had 4 Si at 2.40 Å.", "The defect's own relaxation in HSE06 gained 0.02 eV at +1, 0.01 eV at 0, 0.00 eV at −1, 0.01 eV at −2 and 0.00 eV at −3.", "No figures are given for its capture of an electron at a charge of 0, since the atoms' relaxation between the two charges was calculated only in the first supercell, whose k-point can distort them falsely.", "The level (+1/0) lies so near the valence-band top that the charge +1 may not be stable.", "Another form of this crystal is 5 meV per atom lower, so this one may be unstable to a distortion that this supercell can't hold.", "The remaining notes are on the crystal's structure and ground state.", "At its size, the gap in r²SCAN is typically 20 to 40% too narrow, by our tests, and can be under half the real one."]}, "run_times": {"this_property": ["Our DFT code, r²SCAN single point (2 atoms, 6×6×6 k-mesh): 2 s on 4 vCPUs (AMD EPYC 9R05).", "Our DFT code, HSE06 single point with band energies (2 atoms, 7×7×7 k-mesh, bands at 3 k-points): 6 s on 16 vCPUs (AMD EPYC).", "Our DFT code, r²SCAN single point with band energies (2 atoms, 432 k-points, bands at 4 k-points): 3 s on 4 vCPUs (Intel Xeon 6975P-C).", "Our DFT code, r²SCAN DFPT Γ-point phonons, permittivity and Born charges with their ground state (2 atoms, 7×7×7 k-mesh, 10×10×10 k-mesh for the density and further k-points of its own for the field's response): 12 s on 4 vCPUs (Intel Xeon 6975P-C).", "pydefect, finite-size charge corrections, 31 runs: 2 to 4 s each on 4 vCPUs, summing to 77 s.", "Our DFT code, HSE06 single point of the perfect supercell for the step to the valence-band top (54 atoms, 1 k-point): 18 s on 16 vCPUs (Intel Xeon).", "Our DFT code, HSE06 single point with band edges for the step to the valence-band top (2 atoms, 576 k-points): 9 s on 16 vCPUs (Intel Xeon).", "Its runs, timed or not, include those on the perfect crystal, and the semilocal search for the defect's structures."]}}